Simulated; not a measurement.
{"formula": "Pd2ZrSn", "space_group": "Fm-3m", "property": "shifts of the vibrations at Γ with pressure", "method": {"name": "harmonic modes at Γ, from force constants by perturbation theory in r²SCAN, in cells with 2% less and more volume, with the shape and atoms relaxed", "program": "The DFT code, with our own scripts for the modes and their slopes", "known_error": "In our only test on a metal, Sb, the slope was nearly twice the measured one, while in 14 insulators without moments, half of 62 measured slopes, all under 10 cm⁻¹ per GPa, were met within 0.4."}, "notes": ["A Grüneisen parameter is −d ln ν/d ln V, and a slope is that times the frequency over the bulk modulus, both at zero pressure and 0 K.", "In our tests, two codes' Grüneisen parameters differed by up to 0.15 for lines above 170 cm⁻¹, and mostly by up to 0.4 for those from 90 to 150, and none under 90 was compared. For a line near 90 cm⁻¹ that pressure softens fast, they were −5.9 and −4.4.", "In our tests on 20 non-magnetic metals in r²SCAN, 1.5 times the k-points along each axis changed the highest line's Grüneisen parameter by 3% or less in 18, and by 10 and 14% in the other two.", "The k-points can move a metal's low modes far: in our tests a denser mesh raised one by half in one metal, and made a large imaginary one real in another.", "The values leave out spin–orbit coupling."], "caution": "Some of these results are doubtful; see the notes after them.", "values": {"highest_mode_slope_cm-1_per_GPa": 2.3, "highest_mode_gruneisen_parameter": 2.2, "least_gruneisen_parameter_of_modes_from_50_cm-1": 2.2, "modes": [{"frequency_cm-1": 84, "symmetry": "T2g", "allowed_in": "Raman", "gruneisen_parameter": 4.1, "slope_cm-1_per_GPa": 2.2, "kinetic_energy_and_motion": "Pd 100%"}, {"frequency_cm-1": 127, "symmetry": "T1u", "allowed_in": "infrared", "gruneisen_parameter": 3.4, "slope_cm-1_per_GPa": 2.8, "kinetic_energy_and_motion": "Pd 49%, Sn 36%"}, {"frequency_cm-1": 162, "symmetry": "T1u", "allowed_in": "infrared", "gruneisen_parameter": 2.2, "slope_cm-1_per_GPa": 2.3, "kinetic_energy_and_motion": "Zr 64%, Sn 36%"}], "bulk_modulus_GPa": 156}, "structure": {"cell": {"a": 6.593}, "sites": [["Pd", "8c", 0.25, 0.25, 0.25], ["Zr", "4a", 0, 0, 0], ["Sn", "4b", 0.5, 0.5, 0.5]], "relaxed_in": "r²SCAN", "starting_structure": "a calculated one from the Materials Cloud three-dimensional crystals database, as copied in the data set Massive Atomic Diversity"}, "ground_state": {"method": "r²SCAN", "program": "dft", "energy_above_hull_meV_per_atom": 47, "magnetic_order": "none"}, "notes_on_the_results": {"notes": ["If it's really a metal, free electrons largely hide the infrared lines.", "Its harmonic spectrum, by frozen waves, has a mode of 32i cm⁻¹ at X, so the crystal may distort at 0 K, and all of this is for the undistorted structure."]}, "run_times": {"this_property": ["r²SCAN relaxation in a fixed cell, 3 runs (4 atoms, 14×14×14 k-mesh, 1 step): 10 to 11 s each on 4 vCPUs (AMD EPYC), summing to 31 s.", "r²SCAN DFPT Γ-point phonons with their ground state, 3 runs (4 atoms, 14×14×14 k-mesh): 2.1 to 2.6 min each on 16 vCPUs (AMD EPYC), summing to 6.9 min.", "Together these used 1.9 vCPU-hours."]}}